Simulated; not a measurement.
{"formula": "ScPO4", "space_group": "I4_1/amd", "property": "the optical frequencies, with the atoms that move in each", "method": {"name": "lattice dynamics at Γ, starting from the crystal as relaxed in r²SCAN", "program": "our DFT code", "run_in": "r²SCAN", "as_run": ["Our DFT code calculated the vibrations at Γ by perturbation theory in r²SCAN, for the relaxed crystal."], "in_general": "The harmonic frequencies at the zone centre of the primitive cell are calculated in the ground state's own method and magnetic order, for a metal or an insulator. They leave out the longitudinal shift, anharmonicity and the rest of the zone, so they can't show that a crystal is stable. Against 15 or more crystals' measurements, r²SCAN's and HSE06's highest frequency was typically 2 or 3% off, more if soft. Our DFT code gives the force constants, or VASP the forces on displaced atoms, from which our own scripts take them. The scripts impose the crystal's symmetry and the acoustic sum rule, and find the modes."}, "notes": ["Our DFT code calculated the vibrations at Γ by perturbation theory in r²SCAN, for the relaxed crystal."], "structure": {"origin_choice": 2, "cell": {"a": 6.591, "c": 5.793}, "sites": [["Sc", "4a", 0, 0.75, 0.125], ["P", "4b", 0, 0.25, 0.375], ["O", "16h", 0, 0.0698, 0.2065]], "relaxed_in": "r²SCAN", "starting_structure": "a measured one from the Crystallography Open Database"}, "values": {"lowest_optical_vibration_at_Γ_in_cm⁻¹": 125, "highest_vibration_at_Γ_without_the_longitudinal_shift_in_cm⁻¹": 1081}, "notes_on_the_results": {"notes": ["Optical vibrations at Γ in cm⁻¹, each with the element that has the largest share of its kinetic energy: 125 (100% O), 184 (×2, 88% O), 231 (×2, 51% Sc), 241 (87% Sc), 261 (100% O), 273 (×2, 65% Sc), 320 (100% O), 326 (60% Sc), 326 (×2, 46% O), 345 (63% O), 353 (×2, 97% O), 430 (100% O), 472 (100% O), 500 (×2, 70% O), 562 (100% O), 585 (×2, 76% O), 642 (59% O), 663 (69% O), 987 (×2, 59% O), 998 (100% O), 1019 (100% O), 1034 (×2, 60% O), 1072 (56% O), 1081 (62% O). In a polar crystal these are the transverse frequencies.", "Each element's frequency in cm⁻¹, if one of its atoms moved in every primitive cell, all in step, with the other atoms held, as a root mean square over sites and directions: Sc 279, P 733 and O 604. The root mean square of all the frequencies at Γ, with the three acoustic ones as zero, is 588 cm⁻¹."]}, "run_times": {"this_calculation": ["Our DFT code, r²SCAN DFPT Γ-point phonons with their ground state (12 atoms, 72 k-points): 11 s on 16 vCPUs (Intel Xeon)."]}}